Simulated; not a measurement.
{"formula": "V(BF4)2", "space_group": "C2/c", "property": "magnetic ground state among collinear orders", "method": {"name": "r²SCAN+U (U = 1 eV on V)", "program": "dft", "known_error": "On oxides and halides with a U in our tests, it told rightly whether a magnet has a net moment or is an antiferromagnet in 158 of 184, missed measured ordered moments by 0.3 μB on average, and gave an order to 10 of 11 that really have none. Its competing phases and elements may have used any of our builds. Put on one zero, their energies agreed within 0.13 meV per atom in nine of ten, but about one magnetic run in fifty ended in another state."}, "notes": ["The moments are spins alone, and a site's is that within a sphere whose radius is about 0.4 of its atom's shortest bond.", "In our tests on five chlorides and bromides, the gap in r²SCAN with a U was up to 1.5 eV too narrow. We have tested no fluoride, whose gap may be several eV too narrow."], "caution": "Some of these results are doubtful; see the notes after them.", "structure": {"cell": {"a": 9.981, "b": 7.797, "c": 9.245, "beta": 121.08}, "sites": [["V", "4e", 0, 0.1617, 0.25], ["B", "8f", 0.219, 0.0577, 0.6508], ["F", "8f", 0.1244, 0.1731, 0.5149], ["F", "8f", 0.1408, 0.0315, 0.7408], ["F", "8f", 0.1394, 0.3555, 0.2393], ["F", "8f", 0.2427, 0.0904, 0.0931]], "relaxed_in": "r²SCAN+U (U = 1 eV on V)", "starting_structure": "a guess, made by putting other elements into another crystal's structure, and relaxing or resizing it with learned potentials"}, "values": {"magnetic_order": "ferromagnetic", "kind_of_order_is_decided_in_this_method": false, "net_moment_μB_per_formula_unit": 3.0, "magnetisation_T": 0.23, "site_moments_μB": {"V": 2.31}, "list_of_orders": [{"order": "spins opposed in all of the V–V pairs at 4.93 Å and all at 5.27 Å", "energy_meV_per_magnetic_atom": -0.1}, {"order": "spins opposed in half of the V–V pairs at 4.93 Å and all at 5.27 Å", "energy_meV_per_magnetic_atom": 0.0}, {"order": "spins opposed in half of the V–V pairs at 4.93 Å and half at 5.27 Å", "energy_meV_per_magnetic_atom": 0.0}, {"order": "spins opposed in none of the V–V pairs at 4.93 Å and all at 5.27 Å", "energy_meV_per_magnetic_atom": 0.0}, {"order": "parallel spins", "energy_meV_per_magnetic_atom": 0}]}, "ground_state": {"method": "r²SCAN+U", "program": "dft", "energy_above_hull_meV_per_atom": 0}, "notes_on_the_results": {"notes": ["By their coarse meshes of k-points, the list's energies can be several meV off.", "The lowest orders that were compared lie within 1 meV per magnetic atom of each other, so in this method the crystal would order only below about 10 K, if at all, unless other pairs of spins couple more strongly.", "The crystal's relaxation moved far from the starting structure.", "The magnetic order is undecided, since the lowest states are too close to rank with confidence. One of them has opposed spins and no net moment, and the values are for another.", "No state is clearly lower than this one, of those found from 16 collinear starts. The list's distances and energies, per V, are from rougher runs with fewer k-points, on the structure relaxed from parallel spins. With the full k-points, and relaxed only where that promised a gain, the best other state lies 0.1 meV per V lower. That is so slight that parallel spins are shown by convention. The gap depends on the order: in r²SCAN+U and on the same k-points, another state, with opposed spins and no net moment, has a gap that is 0.06 eV wider. In the rougher runs, an opposed order at 0.0 meV per V has a gap in r²SCAN+U that is 0.14 eV wider than parallel spins'. The list leaves out further states, from 0.0 up."]}}